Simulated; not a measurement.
{"fragment": "AlH3(N(CH3)3)", "formula": "AlC3H12N", "covered_by": "O*, 12 in the cell, or 10.7 a nm²", "face": "Mo(110)", "about": "Part of a network of reactions for the thermal atomic layer deposition of Mo on itself. The slab was cut from the crystal at rev-vdW-DF2's lattice (a = 3.149 Å), and is 6.7 Å thick, with its lowest 50% of atoms held. In rev-vdW-DF2's tests of this slab with Cl, CO and an adatom, a finer k-mesh than the energies' moved an energy of adsorption by up to 0.03 eV (1.5%), a wider cell (where the site was the same) by 0.02 eV (0.8%), and more held layers by 0.02 eV (0.9%), where the percentages are of those energies' mean size. ", "method": "Plane-wave PAW DFT in our DFT code. rev-vdW-DF2 made the structures and vibrations, from starts that learned potentials proposed, and r²SCAN+rVV10, optB88-vdW and RPBE are single points on those structures. optB88-vdW is close kin to rev-vdW-DF2, so their agreement shows little. RPBE has no dispersion, so it binds large fragments too weakly, to the slab and to each other. A star marks what is adsorbed. Energies are electronic, with no zero-point energy unless they say so. PET-MAD ran with D3 dispersion. The slab is Mo64, with its lowest 32 atoms held, in a cell of 1.12 nm² by 27.5 Å, with a dipole correction. Its k-mesh is 2×2 shifted for structures and 3×3 for energies, which are extrapolated from a Gaussian smearing of 0.2 eV. Each energy had a search for lower electronic states. rev-vdW-DF2's also tested for a magnet, and the other methods have spin only where it found one. In a bond or a structure the slab's atoms are marked (s) and the layer's (l), and z is from the slab's highest atom under the layer alone. Atoms count as bonded within 1.22 times the sum of their covalent radii plus 0.1 Å, and hollows of different stacking aren't told apart. Wavenumbers are with the slab held still, so by the reduced mass the stretch of a bond to one of its atoms is too low, by up to about half where that atom is much the lighter. The layer is held still too, so the stretch of a heavy atom's bond to one of its light atoms can be several times too low. The layer's copies are spectators, and whatever the equation names is added to them. Every structure has that same count, which stay whole on the slab but are arranged anew, and its energy is taken against the layer alone, as its own search arranged it, which needn't be the lowest way. What is added can squeeze the spectators into the rest of a small cell, which can cost more than on a wide face at this coverage. Only a metal atom that is added, bare or in a complex, may bond to spectators, and not if one of its ligands is their like. Any other bond to one counts as another species, and so as another step. Whether such a layer would form, or last at a process's temperature, isn't tested here.", "the_layer_alone_in_rev-vdW-DF2": {"copies_by_their_bonds": {"O to 3 Mo": 11, "O to 4 Mo": 1}}, "known_errors": ["Against 9 binding energies of H, O and small molecules on Ru, Rh and Ir, derived from measurements, the mean absolute error was 0.33 eV (29% of the mean size) in rev-vdW-DF2, 0.49 (43%) in r²SCAN+rVV10, 0.33 (29%) in optB88-vdW and 0.29 (25%) in RPBE. In rev-vdW-DF2, all of them were too strong. RPBE's error is mostly that of NH₃ and two alkanes, which it binds too weakly or not at all. In rev-vdW-DF2, 7 differences between them of over 0.2 eV (0.61 on average) were 25% off, and 100% had the right sign. So rev-vdW-DF2 missed our pass mark (0.2 eV and 25%, with differences under 50% off and 85% right in sign). Trends between faces are barely tested. No measured case had a halogen, a precursor or a large ligand, or was on Mo or a compound.", "In all 26 whole reactions that were checked against tabulated enthalpies (of metal halides, carbonyls and RuO₄), all four methods put the way from the gaseous precursor to the film too far uphill, by a mean 1.6 to 1.9 eV a molecule (47% to 57% of the mean size). Their spread doesn't show this error, and how it's shared among the steps is unknown.", "That check is of clean faces. Among spectators only two values were checked, water's binding among O on Ru and CO's barrier to burning among O on Rh (with 0.44 of a layer, against the measured 0.5), and the mean absolute error was 0.18 eV (20% of the mean size) in rev-vdW-DF2, 0.33 (37%) in r²SCAN+rVV10, 0.18 (21%) in optB88-vdW and 0.27 (30%) in RPBE. These are too few for a pass.", "A lower arrangement may exist. A fragment that is no step's reactant has seldom had such a start.", "Of 161 random states and tops on covered faces, a search twice as long from another seed found one lower by over 0.1 eV for 29 (18%), by 1.12 eV at most, and only a higher one for 25. It found one for 1 of the 2 that had none.", "In 14 random cases with no spin in the narrower cells, VASP's r²SCAN+rVV10 gave the saddles' heights over their two ends within 0.008 eV of this program's on average (1.0% of their mean size), and 0.04 eV at worst."], "search": "The learned potential PET-MAD relaxed 56 starts, and then 48 changes to the lowest. The starts brought the free molecule down onto the layer or into a hole in it, or took its poses from the clean face, so a lower form may lie behind a barrier. One more lay on top of the layer, with its bonds held until DFT took over. Some were set aside, as it broke up (31 starts). Another learned potential relaxed the lowest again. DFT relaxed 6 of the proposed structures.", "reaction": "AlH3(N(CH3)3)(g) → AlH3(N(CH3)3)*", "its_energy_eV": {"covered": {"rev-vdW-DF2": -2.65, "r²SCAN+rVV10": -2.98, "optB88-vdW": -2.53, "RPBE": -1.43, "range": "1.55 eV, 65% of their mean size (0.45 eV without RPBE)", "signs": "agree"}, "clean": {"rev-vdW-DF2": -3.54, "r²SCAN+rVV10": -3.95, "optB88-vdW": -3.43, "RPBE": -2.6}}, "rise_from_the_clean_face_eV": {"rev-vdW-DF2": 0.89, "r²SCAN+rVV10": 0.97, "optB88-vdW": 0.89, "RPBE": 1.17, "range": "0.28 eV, 29% of their mean size (0.08 eV without RPBE)", "signs": "agree"}, "entrance": "PET-MAD pressed the molecule through the layer onto the slab and lifted it off in several ways, and DFT relaxed only the highest point of the lowest one or two, with the height of its centre held and springs that keep its bonds from stretching far, which can raise it. A point whose layer then moved by over 0.8 Å is passed over, so the easiest way in may be lower. It lay 2.3 Å from the slab, and at -1.02 eV against the free molecule in rev-vdW-DF2. So no clear barrier over the gas was seen, but the potential may hide one further in. In rev-vdW-DF2 it takes 1.0 eV/Å to hold it there, so it's on a steep slope, and the top lies elsewhere. The layer moved by up to 0.3 Å in that relaxation, so a point further in may lie higher.", "in_rev-vdW-DF2": {"bonded": "Al to 3 Mo; H to 1 Mo (×2); H to 2 Mo", "bonded_on_the_clean_face": "Al to 3 Mo; H to 1 Mo (×3)", "bonds_to_the_slab_Å": {"Al1–Mo(s)": [2.5, 2.67, 2.79], "H15–Mo(s)": [1.86], "H16–Mo(s)": [1.9, 1.96], "H17–Mo(s)": [1.97]}, "own_bonds_Å": {"Al1–N6": 1.97, "C2–N6": 1.5, "N6–C7": 1.5, "N6–C11": 1.49, "Al1–H15": 1.83, "Al1–H16": 1.88, "Al1–H17": 1.68}, "bader_charge_e": 0.31, "bader_charges_e": {"Al1": 1.97, "C2": 0.26, "N6": -1.17, "C7": 0.25, "C11": 0.28}, "work_function_eV": {"the_layer_alone": 5.94, "with_it": 3.83}, "wavenumbers_cm-1": "49 55 62 140 149 166 248 249 259 298 303 392 398 408 454 527 563 681 792 860 954 970 1022 1034 1086 1088 1136 1204 1215 1221 1231 1391 1395 1400 1429 1433 1435 1437 1458 1461 1465 1569 2938 2940 2945 3019 3020 3023 3040 3044 3048", "to_the_nearest_spectators_Å": ["H17–O(l) 2.28", "H16–O(l) 2.36", "H8–O(l) 2.62"], "structure_Å": "Al1 0.00 0.00 1.88; C2 -1.83 0.00 4.04; H3 -2.58 -0.35 3.32; H4 -2.11 -0.31 5.06; H5 -1.77 1.10 4.00; N6 -0.50 -0.59 3.70; C7 -0.60 -2.08 3.70; H8 -1.40 -2.40 3.01; H9 0.35 -2.52 3.38; H10 -0.84 -2.42 4.72; C11 0.54 -0.14 4.67; H12 0.62 0.95 4.65; H13 0.26 -0.47 5.68; H14 1.51 -0.58 4.39; H15 1.59 -0.84 1.52; H16 -1.63 0.67 1.23; H17 0.46 1.61 1.92; Mo(s) -1.62 -0.66 -0.13; Mo(s) 0.31 2.05 0.01; Mo(s) 1.11 -0.61 -0.27; Mo(s) -2.48 1.94 0.00; O(l) 0.59 3.75 1.12; O(l) -3.95 1.10 1.13; O(l) -2.17 -4.03 1.11"}, "doubts": ["Some of these results are doubtful; see the notes after them."], "notes_on_the_results": {"doubts": ["In rev-vdW-DF2 1 of 6 starts of AlH3(N(CH3)3)* didn't stay as they were. The lowest of those became AlH2(N(CH3)3)* + H*, 0.28 eV below the given state, which may be short-lived.", "On PET-MAD 31 of 56 starts of AlH3(N(CH3)3)* broke up, so it may split where it reaches the slab, as most of those starts put it in a ready hole in the layer. Its state is only the lowest that stayed whole.", "In rev-vdW-DF2 1 of 3 starts of AlH3(N(CH3)3)* on the clean face didn't stay as they were. The lowest of those became AlH2(N(CH3)3)* + H*, 0.11 eV above the given state, which may be short-lived.", "On PET-MAD 71 of 112 starts of AlH3(N(CH3)3)* on the clean face broke up, so it may split as it lands. Its state is only the lowest that stayed whole."]}, "run_times": ["a search for a fragment's layers with the learned potential PET-MAD (89 atoms): 1,288 s on 16 vCPUs (AMD EPYC).", "anneals by molecular dynamics, and relaxations with a learned potential, and not DFT (76 atoms): 125 s on one shared H100.", "relaxations with a learned potential, and not DFT, 2 runs (76 to 93 atoms): 2 s each on one shared H100.", "rev-vdW-DF2 relaxation of a slab in our DFT code, 11 runs (76 to 93 atoms): 40 to 2,736 s each on 16 vCPUs (AMD EPYC, Intel Xeon).", "rev-vdW-DF2 single point on a slab in our DFT code, with a search for lower electronic states, 5 runs (76 to 93 atoms): 21 to 933 s each on 16 vCPUs (AMD EPYC, Intel Xeon).", "a search for a fragment's poses with the learned potential PET-MAD (81 atoms): 736 s on 16 vCPUs (Intel Xeon).", "a search for a fragment's poses among spectators with the learned potential PET-MAD (93 atoms): 842 s on 16 vCPUs (Intel Xeon).", "r²SCAN+rVV10 single point on a slab in our DFT code, with a search for lower electronic states, 3 runs (76 to 93 atoms): 202 to 325 s each on 16 vCPUs (AMD EPYC).", "optB88-vdW single point on a slab in our DFT code, with a search for lower electronic states, 3 runs (76 to 93 atoms): 59 to 198 s each on 16 vCPUs (AMD EPYC, Intel Xeon).", "RPBE single point on a slab in our DFT code, with a search for lower electronic states, 3 runs (76 to 93 atoms): 39 to 77 s each on 16 vCPUs (AMD EPYC, Intel Xeon).", "rev-vdW-DF2 force constants of an adsorbate by finite differences in our DFT code, 3 runs (93 atoms): 574 to 3,813 s each on 16 vCPUs (AMD EPYC, Intel Xeon).", "rev-vdW-DF2 relaxation with a molecule's height held in our DFT code, with the learned potential PET-MAD choosing the steps, 2 runs (93 atoms): 150 to 229 s each on 16 vCPUs (AMD EPYC, Intel Xeon)."]}